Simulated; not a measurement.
{"formula": "CsPr(CO3)2", "space_group": "P-1", "property": "elastic stiffness", "method": {"name": "r²SCAN, from the stresses under strains of about 1% with the atoms relaxed, at 0 K", "program": "our DFT code", "known_error": "In our tests of r²SCAN on semiconductors and insulators without moments, the bulk modulus was typically 6% from the measured one (167 crystals), and the shear modulus 4%, mostly too high (57)."}, "notes": ["The constants are the independent ones, in Voigt's notation, with x along a and y in the plane of a and b.", "The first three moduli are a polycrystal's, as Hill's means of Reuss's and Voigt's bounds, and they give the sound speeds and the Debye temperature. The hydrostatic bulk modulus is a single crystal's, in the limit of zero pressure. The minimum conductivity is Cahill's estimate of what vibrations alone would carry in the same solid fully disordered, at high temperature, and isn't the crystal's.", "An elastically stable crystal can still have unstable vibrations.", "With 4f held in the core, any softening from those electrons' order or their response to a strain is left out. In our tests on 19 such crystals of trivalent lanthanides, eight of them elements, the bulk modulus was typically 4% from the measured one.", "The remaining notes are on the crystal's structure and ground state.", "Pr is calculated as trivalent, with its 4f electrons held in the core, so their moment and levels are left out. Its PAW file is pslibrary's, regenerated with an added f projector that was set by agreement with VASP.", "Pr's filled 4f level can really lie above the anions' bands, and narrow the gap greatly.", "The gap in r²SCAN is usually too narrow, unless a real 4f level lies inside it."], "values": {"bulk_modulus_GPa": 45.6, "shear_modulus_GPa": 20.1, "young_modulus_GPa": 52.6, "poisson_ratio": 0.31, "elastically_stable": true, "elastic_constants_GPa": {"C11": 74.5, "C12": 24.0, "C13": 37.7, "C22": 59.5, "C23": 40.8, "C33": 87.0, "C44": 24.4, "C55": 28.9, "C66": 16.7, "C14": -7.6, "C15": 3.7, "C16": 0.7, "C24": 9.0, "C25": 3.0, "C26": -3.1, "C34": -1.2, "C35": 1.1, "C36": -1.1, "C45": 2.6, "C46": 0.7, "C56": -5.8}, "density_g_per_cm3": 4.34, "hydrostatic_bulk_modulus_GPa": 43.8, "bulk_modulus_bounds_GPa": [43.8, 47.3], "shear_modulus_bounds_GPa": [18.3, 21.9], "universal_anisotropy_index": 1.1, "bulk_over_shear_modulus": 2.27, "young_moduli_along_x_y_z_GPa": [52.9, 34.6, 51.3], "linear_compressibilities_along_x_y_z_per_TPa": [8.25, 12.5, 2.08], "longitudinal_sound_speed_km_per_s": 4.09, "transverse_sound_speed_km_per_s": 2.15, "mean_sound_speed_km_per_s": 2.41, "debye_temperature_K": 290, "minimum_lattice_thermal_conductivity_W_per_m_K": 0.76}, "structure": {"cell": {"a": 8.602, "b": 8.902, "c": 8.972, "alpha": 98.48, "beta": 96.2, "gamma": 115.22}, "sites": [["Cs", "2i", 0.2393, 0.1888, 0.0296], ["Cs", "2i", 0.2416, 0.029, 0.5356], ["Pr", "2i", 0.2443, 0.7146, 0.039], ["Pr", "2i", 0.2609, 0.5209, 0.548], ["C", "2i", 0.004, 0.7279, 0.7115], ["C", "2i", 0.0247, 0.2887, 0.7897], ["C", "2i", 0.4178, 0.6011, 0.2663], ["C", "2i", 0.4555, 0.8591, 0.7557], ["O", "2i", 0.0457, 0.6307, 0.6181], ["O", "2i", 0.0631, 0.421, 0.898], ["O", "2i", 0.0946, 0.8037, 0.8465], ["O", "2i", 0.105, 0.8505, 0.2025], ["O", "2i", 0.1132, 0.2968, 0.6843], ["O", "2i", 0.1321, 0.2553, 0.3379], ["O", "2i", 0.2775, 0.6153, 0.2892], ["O", "2i", 0.3965, 0.7258, 0.8174], ["O", "2i", 0.4438, 0.8313, 0.6098], ["O", "2i", 0.4702, 0.626, 0.1406], ["O", "2i", 0.4783, 0.9917, 0.1617], ["O", "2i", 0.4968, 0.5624, 0.3736]], "relaxed_in": "r²SCAN", "starting_structure": "a measured one from the Crystallography Open Database"}, "ground_state": {"method": "r²SCAN", "program": "our DFT code", "energy_above_hull_meV_per_atom": 0, "magnetic_order_without_4f_moments": "none"}, "run_times": {"this_property": ["Our DFT code, r²SCAN relaxation in a fixed cell for the elastic constants, 13 runs (40 atoms, 36 k-points): from 28 s (3 steps) to 66 s (6 steps) on 16 vCPUs (AMD EPYC), summing to 11 min."]}}